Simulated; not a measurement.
{"formula": "TlPbNpCl6", "space_group": "P-31c", "property": "Mössbauer parameters", "of": {"nucleus": "237Np"}, "method": {"name": "r²SCAN", "program": "dft", "known_error": "In our tests its isomer shifts missed 6 measured ones by 6 mm/s on average, of a range of 92."}, "notes": ["The parameters are for atoms at rest. They are calculated with harder PAW data than usual. Velocities are for the γ ray of 59.54 keV. They are calculated without the U, on the structure and in the magnetic order that r²SCAN+U gave. The coupling is eQVzz, for the ground level's tabulated quadrupole moment Q of +3886 mb (Stone, IAEA, INDC(NDS)-0833, 2021).", "The isomer shift is against NpAl₂, from the density at the nucleus by a straight line that is fitted to the measured shifts of 6 sites. So few sites, of which only one is in a metal, make the known error itself unsure. The one of Np(VI) was missed by 16 mm/s when it was left out of the fit. We haven't compared this nucleus's calculated couplings with measured ones.", "Spin–orbit coupling is left out, which can move the gradients at and beside Tl, Pb and Np. In our tests it moved some heavy elements' by next to nothing, and Bi's in Bi₂Se₃ by over half.", "The gradients are those of the magnetic state, whose order, uneven filling of the orbitals or slight distortion can give a site a gradient or an asymmetry that the structure's symmetry forbids.", "The remaining notes are on the crystal's structure and ground state.", "The ground state's moments on neptunium are the spins alone, without the orbital moments that spin–orbit coupling brings. The real moments on neptunium, and their order, may be quite different, or they may vanish.", "With spin–orbit coupling a gap in r²SCAN+U is usually too narrow, so it needn't be nearer the real one than the gap without.", "r²SCAN+U can choose the wrong magnetic order, or give one to a crystal that really has none."], "caution": "The crystal's structure or ground state is in some doubt; see the notes after the results.", "structure": {"cell": {"a": 7.407, "c": 13.298}, "sites": [["Tl", "2b", 0, 0, 0], ["Pb", "2c", "1/3", "2/3", 0.25], ["Np", "2d", "2/3", "1/3", 0.25], ["Cl", "12i", 0.0144, 0.3741, 0.6317]], "relaxed_in": "r²SCAN+U (U = 1 eV on Np)", "starting_structure": "a calculated one from the Alexandria database"}, "values": {"sites": {"Np": {"isomer_shift_mm_per_s": 28, "quadrupole_coupling_mm_per_s": null}}}, "ground_state": {"method": "r²SCAN+U", "program": "dft", "energy_above_hull_meV_per_atom": 60, "magnetic_order": "ferromagnetic", "kind_of_order_is_decided_in_this_method": false}, "notes_on_the_results": {"notes": ["At Np the calculation gives a quadrupole coupling eQVzz of +5.09 mm/s, from Vzz = +2.60 along c and η = 0, with Vzz in 10²¹ V/m².", "No quadrupole coupling is given as a value, since the f shell may be partly filled, and this calculation can't be relied on for which of its orbitals are filled.", "No hyperfine field is given, since at Np it usually comes mostly from the 5f electrons' orbital moment, which needs spin–orbit coupling.", "The remaining notes are on the crystal's structure and ground state.", "The magnetic order is undecided, since the lowest states are too close to rank with confidence. The spins lie 7.4 Å or more apart and hardly couple, so they would be paramagnetic at all but the lowest temperatures.", "The electrons with a U may settle in several states, and this is the lowest that a search found in this cell."]}, "run_times": {"this_property": ["r²SCAN single point (18 atoms, 18 k-points, spin-polarised): 68 s on 4 vCPUs (Intel Xeon).", "r²SCAN single point (18 atoms, 75 k-points, spin-polarised): 56 s on 16 vCPUs (Intel Xeon).", "r²SCAN single point with electric field gradients (18 atoms, 75 k-points, spin-polarised, 800 eV cutoff): 4.5 min on 16 vCPUs (Intel Xeon).", "Together these used 91 vCPU-minutes."]}}